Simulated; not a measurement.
{"formula": "Ba4LaTiNb3O15", "space_group": "P3m1", "property": "band gap under pressure", "method": {"name": "r²SCAN, from cells of slightly less and more volume with the shape and atoms relaxed, at 0 K", "program": "dft", "known_error": "In our tests of r²SCAN on nine mostly stiff crystals without moments, the gap's dE/d ln V was on average 1.0 eV from the measured one and its dE/dP 7 meV per GPa, though a soft crystal's error per GPa can be many times that."}, "notes": ["The remaining notes are on the crystal's structure and ground state.", "In a wide-gap oxide of Ti, V, Nb, Ta, Mo or W, the gap in r²SCAN is typically 0 to 15% below the measured edge of absorption, by our tests."], "caution": "Some of these results are doubtful; see the notes after them.", "values": {"gap_slope_with_pressure_meV_per_GPa": 14.0, "gap_slope_with_log_volume_eV": -1.83, "least_direct_gap_slope_with_log_volume_eV": -1.73, "hydrostatic_bulk_modulus_GPa": 131}, "structure": {"cell": {"a": 5.74, "c": 11.68}, "sites": [["Ba", "1a", 0, 0, 0], ["Ba", "1a", 0, 0, 0.3691], ["Ba", "1b", "1/3", "2/3", 0.1486], ["Ba", "1c", "2/3", "1/3", 0.5771], ["La", "1b", "1/3", "2/3", 0.7879], ["Ti", "1a", 0, 0, 0.6806], ["Nb", "1b", "1/3", "2/3", 0.4761], ["Nb", "1c", "2/3", "1/3", 0.259], ["Nb", "1c", "2/3", "1/3", 0.8844], ["O", "3d", 0.1695, 0.8305, 0.5827], ["O", "3d", 0.4967, 0.5033, 0.9532], ["O", "3d", 0.4977, 0.5023, 0.3844], ["O", "3d", 0.8311, 0.1689, 0.1858], ["O", "3d", 0.8359, 0.1641, 0.7691]], "relaxed_in": "r²SCAN", "starting_structure": "a calculated one from the Materials Project"}, "ground_state": {"method": "r²SCAN", "program": "dft", "energy_above_hull_meV_per_atom": 15, "band_gap_eV": 3.06, "magnetic_order": "none"}, "notes_on_the_results": {"notes": ["With 2% less and more volume (steps of 0.02 in ln V), and the shape and atoms relaxed, the pressure changes by +2.75 and −2.48 GPa, which is a bulk modulus of 131 GPa. Each 1% of volume changes a by 0.27% and c by 0.45%.", "The r²SCAN gap changes by +34 meV when squeezed and by −39 meV when stretched, so dE/d ln V is −1.83 eV and dE/dP is 14.0 meV per GPa.", "The least direct gap changes by +32 meV when squeezed and by −37 meV when stretched, so its dE/d ln V is −1.73 eV and its dE/dP is 13.3 meV per GPa.", "Its elastic constants didn't settle whether the structure is mechanically stable, and these results are for it with its symmetry kept.", "The remaining notes are on the crystal's structure and ground state.", "Learned potentials relaxed some other structures of this formula and put them higher, and DFT didn't calculate them, so one may still be lower."]}, "run_times": {"this_property": ["r²SCAN relaxation in a fixed cell, 5 runs (24 atoms, 196 k-points): from 31 s (4 steps) to 53 s (6 steps) on 16 vCPUs (AMD EPYC), summing to 3.7 min.", "r²SCAN single point with band energies, 3 runs (24 atoms, 36 k-points, bands at 43 k-points): 14 to 15 s each on 16 vCPUs (AMD EPYC), summing to 43 s.", "Together these used 71 vCPU-minutes."]}}